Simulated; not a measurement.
{"formula": "Mn4GaAl", "space_group": "P-1", "property": "shifts of the vibrations at Γ with pressure", "method": {"name": "harmonic modes at Γ, from force constants by displacements in r²SCAN, in cells with 2% less and more volume, with the shape and atoms relaxed, in the same magnetic order", "program": "The DFT code, with our own scripts for the modes and their slopes", "known_error": "In our only test on a metal, Sb, the slope was nearly twice the measured one, while in 14 insulators without moments, half of 62 measured slopes, all under 10 cm⁻¹ per GPa, were met within 0.4."}, "notes": ["A Grüneisen parameter is −d ln ν/d ln V, and a slope is that times the frequency over the bulk modulus, both at zero pressure and 0 K.", "In our tests, two codes' Grüneisen parameters differed by up to 0.15 for lines above 170 cm⁻¹, and mostly by up to 0.4 for those from 90 to 150, and none under 90 was compared. For a line near 90 cm⁻¹ that pressure softens fast, they were −5.9 and −4.4.", "In our tests on 20 non-magnetic metals in r²SCAN, 1.5 times the k-points along each axis changed the highest line's Grüneisen parameter by 3% or less in 18, and by 10 and 14% in the other two.", "The cell's angles change too, so the axes' changes needn't add up to the volume's.", "The k-points can move a metal's low modes far: in our tests a denser mesh raised one by half in one metal, and made a large imaginary one real in another.", "The remaining notes are on the crystal's structure and ground state.", "r²SCAN can give a metal moments that are too large, or that the real one lacks, and can choose the wrong order.", "r²SCAN's large moments on Mn made several metals' volumes over 5% too large in our tests."], "caution": "Some of these results are doubtful; see the notes after them.", "structure": {"cell": {"a": 4.478, "b": 4.829, "c": 4.834, "alpha": 95.97, "beta": 105.21, "gamma": 117.47}, "sites": [["Mn", "2i", 0.1708, 0.8394, 0.5019], ["Mn", "2i", 0.3268, 0.6617, 0.9913], ["Ga", "1a", 0, 0, 0], ["Al", "1h", 0.5, 0.5, 0.5]], "relaxed_in": "r²SCAN", "starting_structure": "a calculated one from the Alexandria database"}, "values": {"highest_mode_slope_cm-1_per_GPa": 5.2, "highest_mode_gruneisen_parameter": 1.37, "least_gruneisen_parameter_of_modes_from_50_cm-1": 1.1, "modes": [{"frequency_cm-1": 90, "symmetry": "Au", "allowed_in": "infrared", "gruneisen_parameter": 1.6, "slope_cm-1_per_GPa": 1.7, "kinetic_energy_and_motion": "Mn 71%, Ga 19%"}, {"frequency_cm-1": 134, "symmetry": "Au", "allowed_in": "infrared", "gruneisen_parameter": 1.1, "slope_cm-1_per_GPa": 1.8, "kinetic_energy_and_motion": "Mn 66%, Ga 31%"}, {"frequency_cm-1": 150, "symmetry": "Au", "allowed_in": "infrared", "gruneisen_parameter": 1.5, "slope_cm-1_per_GPa": 2.6, "kinetic_energy_and_motion": "Ga 48%, Mn 43%"}, {"frequency_cm-1": 155, "symmetry": "Ag", "allowed_in": "Raman", "gruneisen_parameter": 1.4, "slope_cm-1_per_GPa": 2.5, "kinetic_energy_and_motion": "Mn 100%"}, {"frequency_cm-1": 157, "symmetry": "Ag", "allowed_in": "Raman", "gruneisen_parameter": 1.5, "slope_cm-1_per_GPa": 2.8, "kinetic_energy_and_motion": "Mn 100%"}, {"frequency_cm-1": 159, "symmetry": "Au", "allowed_in": "infrared", "gruneisen_parameter": 1.5, "slope_cm-1_per_GPa": 2.8, "kinetic_energy_and_motion": "Mn 51%, Ga 35%"}, {"frequency_cm-1": 204, "symmetry": "Ag", "allowed_in": "Raman", "gruneisen_parameter": 1.22, "slope_cm-1_per_GPa": 3.0, "kinetic_energy_and_motion": "Mn 100%"}, {"frequency_cm-1": 214, "symmetry": "Au", "allowed_in": "infrared", "gruneisen_parameter": 1.56, "slope_cm-1_per_GPa": 4.0, "kinetic_energy_and_motion": "Ga 55%, Mn 44%"}, {"frequency_cm-1": 216, "symmetry": "Ag", "allowed_in": "Raman", "gruneisen_parameter": 1.53, "slope_cm-1_per_GPa": 3.9, "kinetic_energy_and_motion": "Mn 100%"}, {"frequency_cm-1": 220, "symmetry": "Ag", "allowed_in": "Raman", "gruneisen_parameter": 1.61, "slope_cm-1_per_GPa": 4.2, "kinetic_energy_and_motion": "Mn 100%"}, {"frequency_cm-1": 223, "symmetry": "Au", "allowed_in": "infrared", "gruneisen_parameter": 1.65, "slope_cm-1_per_GPa": 4.4, "kinetic_energy_and_motion": "Mn 61%, Ga 32%"}, {"frequency_cm-1": 230, "symmetry": "Ag", "allowed_in": "Raman", "gruneisen_parameter": 1.35, "slope_cm-1_per_GPa": 3.7, "kinetic_energy_and_motion": "Mn 100%"}, {"frequency_cm-1": 289, "symmetry": "Au", "allowed_in": "infrared", "gruneisen_parameter": 1.69, "slope_cm-1_per_GPa": 5.8, "kinetic_energy_and_motion": "Al 72%, Mn 15%"}, {"frequency_cm-1": 310, "symmetry": "Au", "allowed_in": "infrared", "gruneisen_parameter": 1.42, "slope_cm-1_per_GPa": 5.2, "kinetic_energy_and_motion": "Al 79%, Mn 21%"}, {"frequency_cm-1": 315, "symmetry": "Au", "allowed_in": "infrared", "gruneisen_parameter": 1.37, "slope_cm-1_per_GPa": 5.2, "kinetic_energy_and_motion": "Al 80%, Mn 19%"}], "bulk_modulus_GPa": 84, "percent_change_of_axes_for_1_percent_of_volume": {"a": 0.28, "b": 0.35, "c": 0.37}}, "ground_state": {"method": "r²SCAN", "program": "dft", "energy_above_hull_meV_per_atom": 33, "magnetic_order": "antiferromagnetic"}, "notes_on_the_results": {"notes": ["If it's really a metal, free electrons largely hide the infrared lines.", "A separate calculation of its harmonic spectrum, by frozen waves, found no imaginary mode at its own wavevectors.", "The remaining notes are on the crystal's structure and ground state.", "The crystal's relaxation began in space group Cmmm with 6 atoms in the primitive cell, and didn't keep that symmetry."]}, "run_times": {"this_property": ["r²SCAN relaxation in a fixed cell, 9 runs (12 atoms, 528 k-points, spin-polarised): from 32 s (1 step) to 61 s (3 steps) on 16 vCPUs (AMD EPYC), summing to 7.3 min.", "r²SCAN finite-difference Γ-point phonons with their ground state, 3 runs (12 atoms, 528 k-points, spin-polarised): 37 to 58 min each on 16 vCPUs, summing to 2.5 h.", "Together these used 42 vCPU-hours."]}}